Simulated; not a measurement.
{"formula": "SnS", "space_group": "Pnma", "property": "relaxed structure and ground state", "method": {"name": "PBE", "program": "VASP 6.6.1", "in_general": "The crystal is relaxed with density functional theory in VASP, a plane-wave PAW code, using PBE, a GGA functional, with spin. DFT starts from a learned potential's guess (PET-MAD or PET-OMat) where that lies near the starting structure, and from the starting structure too where the guess goes far. A few collinear magnetic orders are tried wherever a moment survives, and the relaxation keeps the starting symmetry unless such an order lowers it. All this is at 0 K, for perfectly ordered crystals, without zero-point energy, spin–orbit coupling, a Hubbard U or long-range dispersion forces. VASP gives the energies, forces and stresses, and our own optimiser moves the atoms and the cell, with the stress corrected for the finite cutoff."}, "structure": {"cell": {"a": 11.412, "b": 4.016, "c": 4.475}, "sites": [["Sn", "4c", 0.121, 0.25, 0.1326], ["S", "4c", 0.35, 0.25, 0.0226]], "relaxed_in": "PBE", "starting_structure": "a measured one from the Crystallography Open Database", "before_relaxation": {"space_group": "Pnma", "cell": {"a": 11.2, "b": 3.987, "c": 4.334}, "sites": [["Sn", "4c", 0.1194, 0.25, 0.1198], ["S", "4c", 0.3508, 0.25, 0.0207]]}}, "values": {"volume_Å3_per_atom": 25.63, "density_g_per_cm3": 4.88, "formation_energy_eV_per_atom": -0.452, "band_gap_eV": 0.94, "least_direct_gap_eV": 1.1, "magnetic_order": "none"}, "measured": ["Measured at an unlisted temperature: a = 11.200 Å, b = 3.987 Å and c = 4.334 Å (Zeitschrift für Kristallographie 148, 295, 1978; COD 8104281). The relaxed volume is 6.0% larger. In the measured cell, the relaxed fractional coordinates put every atom within 0.06 Å of its measured place."], "notes_on_the_results": {"notes": ["Relaxed SnS: space group Pnma, 8 atoms in the primitive cell, 25.63 Å³ per atom, 4.88 g/cm³", "Neighbours: Sn has 3 S (1 at 2.66 and 2 at 2.68 Å) [SnS₃ trigonal pyramid]. S has 3 Sn (1 at 2.66 and 2 at 2.68 Å). The shortest Sn–Sn distance is 3.62 Å.", "The strongest bonds, judged by their lengths, form layers, and the shortest contact between those is Sn–S at 3.46 Å.", "Formation energy: −0.452 eV per atom, from grey Sn (space group Fd-3m) and orthorhombic S₈ (space group Fddd).", "Magnetism: no moments survive from a start with parallel spins.", "Band gap (PBE): 0.94 eV, indirect, from a point near k = (0.02, 0, 0.46) to a point near k = (0, 0.33, 0). The least direct gap is 1.10 eV, at a point near k = (0, 0.33, 0). Here k is in the reciprocal axes of the conventional cell."]}, "run_times": {"this_calculation": ["VASP, PBE single point (8 atoms, 24 k-points, spin-polarised, light settings): 35 s on 16 vCPUs (AMD EPYC).", "The learned potential PET-OMat, finite-difference Hessian to precondition DFT's relaxation, 2 runs (8 atoms): 9 to 10 s each on 4 vCPUs (AMD EPYC).", "VASP, PBE relaxation, 2 runs (8 atoms): 72 s (24 k-points, 5 steps) and 78 s (100 k-points, 3 steps) on 16 vCPUs (AMD EPYC).", "VASP, PBE single point with band energies (8 atoms, 50 k-points, bands at 169 k-points): 2.2 min on 16 vCPUs (AMD EPYC).", "Together these used 85 vCPU-minutes."]}}